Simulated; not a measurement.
{"formula": "Cu2MgSiTe4", "space_group": "I-42m", "property": "self-trapping of a carrier as a small polaron", "of": {"carrier": "electron"}, "method": {"name": "r²SCAN+rVV10 supercell at one k-point, searched from several distortions in PBEsol, with the carrier's self-interaction avoided by taking its energy from an orbital of the distorted, neutral cell and its forces from a run with a twentieth of it", "program": "VASP 6.6.1, with our DFT code for the permittivities", "known_error": "In 34 cases in oxides and halides, of which only three were free holes, it agreed with measurement on whether a carrier traps itself."}, "notes": ["A starting distortion around a single atom was calculated for Si and Cu, and for no other element.", "The values leave out spin–orbit coupling.", "The remaining notes are on the crystal's structure and ground state.", "r²SCAN+rVV10 puts Cu's and Ag's filled d levels too high, so such a compound's gap is typically 0.6 to 1.1 eV too narrow, and can close.", "With spin–orbit coupling a gap in r²SCAN+rVV10 is usually too narrow, so it needn't be nearer the real one than the gap without."], "structure": {"cell": {"a": 6.11, "c": 11.741}, "sites": [["Cu", "4d", 0, 0.5, 0.25], ["Mg", "2a", 0, 0, 0], ["Si", "2b", 0, 0, 0.5], ["Te", "8i", 0.232, 0.232, 0.3667]], "relaxed_in": "r²SCAN+rVV10", "starting_structure": "a calculated one, made by putting other elements into a structure from the Materials Project or the Crystallography Open Database and relaxing it with the learned potential PET-OMat"}, "values": {"trapping_energy_eV": 0.0}, "ground_state": {"method": "r²SCAN+rVV10", "program": "our DFT code", "energy_above_hull_meV_per_atom": 25, "magnetic_order": "none"}, "notes_on_the_results": {"notes": ["The supercell has 48 atoms, and its images lie 11.3 Å apart. In that cell, at one mean-value k-point, away from Γ, VASP relaxed two starting distortions with PBEsol, in which none bound the electron, and then the likeliest of them with r²SCAN+rVV10. In r²SCAN+rVV10, at that k-point, the undistorted cell's lowest empty orbital is 60% on Te, 28% on Si and 10% on Cu, counting only what lies within spheres about the atoms, which would miss much of it if it is s-like.", "No self-trapped electron was found. From the likeliest starting structure it spread too far to count as localised in both functionals, even when the forces that it exerts on the atoms were artificially increased. So the trapping energy is given as 0. A large polaron, wider than the cell, isn't ruled out."]}, "run_times": {"this_property": ["Our DFT code, r²SCAN single point, 2 runs (8 atoms): 13 s (75 k-points) and 15 s (200 k-points) on 4 vCPUs (Intel Xeon).", "Our DFT code, r²SCAN single point with band energies, 2 runs (8 atoms, 75 k-points): 6 s (bands at 14 k-points) and 10 s (bands at 49 k-points) on 4 vCPUs.", "Our DFT code, r²SCAN DFPT Γ-point phonons, permittivity and Born charges with their ground state (8 atoms, 5×5×5 k-mesh, further k-points of its own for the field's response): 60 s on 16 vCPUs (AMD EPYC).", "pydefect, finite-size charge corrections: 2 s on 4 vCPUs (AMD EPYC)."]}}